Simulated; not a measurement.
{"material": "amorphous SiO₂/largely crystalline HfO₂ with an oxide layer of 50% Be and 50% Y", "family": "dipole layers between amorphous silica and largely crystalline hafnia", "design": {"dopant": "Be", "codopant": "Y", "share": 50}, "added_cations_1e14_per_cm2": {"Be": 3.63, "Y": 3.63}, "method": "Learned potentials made this structure. NEP89 quenched the two films, and PET-MAD relaxed them, and then, with every mass set to 25 u, melted the middle of the stack at 5000 K, held it at 3200 K for 4.5 ps, cooled it to 1400 K in 9 ps and then to 100 K, and relaxed it. r²SCAN at 500 eV (PAW, Γ point, dipole correction) then relaxed it for up to 12 steps, towards 0.12 eV/Å. Atoms tagged 0 stayed where the potentials put them, and those tagged 2 moved as one body. The undoped stacks' and crystalline oxides' values were calculated beforehand in the DFT code, with the same PAW files. A threshold shift is the vacuum step of a blank, which is the same stack with a layer of HfO₂, less this stack's.", "check_against_measurements": "This method missed its check: for six elements, differences between mean shifts were 0.32 V off, where 0.25 was allowed and predicting no change gives 0.44. That supports a large change's direction, and not its size. The other quantities are unchecked. No measured shift was compared for Be. Measured with Y alone, in other stacks: −0.14 V for 0.1 nm of its oxide, and −0.22 V for 0.7 nm (Zheng et al., IEEE Transactions on Electron Devices, 2022).", "limits": "There is no silicon channel, gate metal or fixed charge, and the layer was put at the interface by hand. The potentials have no explicit long-range electrostatics. PET-MAD's energies favour large dipoles more than r²SCAN's do, so it probably exaggerates differences between layers. The slab's free faces can set its gap. The melt's height is fixed by an assumed volume for each oxide, which the added thickness mostly repeats.", "note": "This is one small glass. Its step scatters from glass to glass by 0.6 to 1.2 V, depending on the layer, so only the mean of many is a prediction. A state's shares are as the DFT code divides it among the atoms, and another division would give other shares.", "zero_of_the_shifts": "The blank only adds HfO₂ to HfO₂, which should shift nothing, yet its vacuum step lies 0.26 ± 0.05 V from that of the stack with no layer, for an unknown cause. So the zero of these shifts is unsure by about that much, and those from the blank were mostly more negative than the measured ones. This layer's mean shift is negative from the blank and positive from the stack with no layer, so the calculation doesn't show which way it moves a threshold.", "threshold_shift_of_all_cells_V": {"mean": -0.148, "standard_error": 0.07, "cells": 128, "mean_from_the_stack_with_no_layer": 0.117}, "r2SCAN": {"vacuum_step_hafnia_less_silica_eV": -0.935, "slab_gap_eV": 4.327, "highest_filled_state_shares": {"O": 0.95, "Si": 0.01, "Hf": 0.02, "Y": 0.01, "Be": 0.01}, "lowest_empty_state_shares": {"O": 0.46, "Si": 0.04, "Hf": 0.42, "Y": 0.06, "Be": 0.01}, "threshold_shift_V": 0.051, "largest_force_left_eV_per_angstrom": 0.108, "dopants": {"Be": {"effective_coordination_number": 3.42, "oxygen_bond_angstrom": 1.587, "share_of_its_oxygens_on_Si": 0.14, "share_of_its_oxygens_on_Hf": 0.93}, "Y": {"effective_coordination_number": 5.16, "oxygen_bond_angstrom": 2.243, "share_of_its_oxygens_on_Si": 0.35, "share_of_its_oxygens_on_Hf": 0.7}}, "Si_O_Si_bridges": 44, "oxygens_on_one_Si": 8, "O_O_bonds": 0}, "structure_from_the_learned_potentials": {"cell_angstrom": [10.5, 10.5, 28.0], "elements": "O Si O O O O Si O O O Si O O Si O O Si Si Si O O Si O O O Si Si O Si O O O Si O O Si Si O O Si O Si O Si O O O O Si Si O O Si O O Si O O Si O O O O O O O Si O O O Si O O O Hf O O O O O Hf O O Hf O O Hf O O O Hf O O O Hf O O O Hf O Hf O O O O O O O O O O O Hf O O Hf Hf Hf O O Hf O O Hf Hf Hf Hf Hf Hf Hf O O O Hf Hf Hf O O O O O O Hf O Y O O Y Y Be O Be Y O O O Be O O Be O O", "tags": "010010001011001101110100101100110100100110001000000100100001011101101111112212221112112212212112212111222112122222112122222121222111111121111212111111111111111111", "positions_angstrom": [[7.891, 5.193, 6.363], [8.524, 1.908, 11.319], [6.822, 0.282, 8.092], [1.609, 0.13, 8.043], [2.32, 1.389, 10.045], [0.536, 1.276, 5.921], [8.693, 3.921, 7.027], [8.406, 7.182, 8.064], [3.405, 9.989, 12.09], [0.491, 7.145, 7.956], [8.717, 4.89, 10.082], [7.791, 1.759, 9.903], [2.058, 3.404, 5.413], [9.74, 7.282, 9.003], [9.826, 6.093, 10.106], [6.825, 8.567, 9.933], [4.563, 2.6, 8.301], [3.111, 9.768, 10.472], [2.312, 5.197, 11.488], [7.352, 5.737, 10.414], [5.439, 8.671, 7.796], [10.344, 10.186, 10.353], [3.94, 5.146, 5.274], [1.858, 6.798, 5.683], [2.446, 6.011, 10.08], [4.308, 0.776, 5.973], [6.389, 7.087, 10.534], [1.37, 9.801, 10.705], [6.03, 9.64, 8.946], [7.02, 7.79, 5.89], [7.682, 2.885, 15.579], [3.438, 2.085, 12.308], [7.302, 1.797, 8.359], [9.715, 8.793, 9.727], [4.41, 7.724, 5.528], [0.564, 7.515, 6.36], [6.325, 8.327, 13.476], [9.622, 7.086, 5.732], [4.414, 2.258, 5.224], [2.998, 2.632, 10.877], [7.74, 2.101, 12.726], [1.221, 1.483, 8.845], [6.127, 2.892, 8.399], [3.434, 6.524, 6.01], [3.784, 4.972, 12.105], [3.928, 3.719, 7.347], [5.436, 10.142, 5.615], [4.317, 1.161, 7.564], [8.194, 6.815, 6.484], [3.628, 3.622, 5.758], [8.135, 2.38, 7.075], [1.264, 5.67, 12.625], [0.884, 2.815, 6.342], [3.536, 6.479, 7.62], [10.263, 1.049, 9.336], [1.424, 10.497, 6.421], [8.848, 4.271, 8.587], [2.868, 0.084, 5.685], [5.616, 8.594, 6.179], [8.976, 3.655, 11.193], [0.703, 9.109, 6.102], [6.288, 7.297, 12.162], [1.811, 3.705, 10.974], [4.713, 10.224, 9.851], [10.112, 3.799, 6.254], [4.168, 2.958, 9.829], [3.515, 6.876, 9.225], [1.507, 2.741, 7.858], [5.011, 6.639, 9.837], [9.467, 0.543, 11.51], [3.297, 0.712, 13.199], [3.08, 8.392, 9.598], [4.462, 0.788, 14.273], [8.276, 4.159, 17.738], [10.228, 0.522, 21.247], [8.481, 9.906, 20.96], [10.259, 0.449, 18.93], [6.729, 9.584, 22.771], [8.479, 7.182, 20.768], [8.476, 1.932, 20.76], [8.817, 2.137, 17.099], [7.528, 0.249, 16.603], [0.246, 2.804, 17.381], [4.977, 8.436, 22.349], [3.308, 8.415, 18.593], [6.659, 9.855, 13.286], [1.477, 8.438, 22.352], [1.477, 4.659, 20.962], [6.674, 6.144, 19.16], [4.977, 9.906, 20.957], [8.477, 3.183, 22.346], [4.994, 0.915, 17.067], [8.478, 4.657, 20.96], [1.757, 5.983, 16.887], [3.619, 9.954, 17.336], [3.229, 1.891, 22.716], [3.232, 7.142, 22.725], [10.407, 6.026, 19.119], [6.728, 5.771, 21.251], [3.242, 0.667, 19.106], [1.154, 2.228, 15.354], [9.552, 8.758, 15.529], [4.975, 4.658, 20.961], [6.724, 7.143, 22.719], [6.727, 1.891, 22.714], [3.348, 5.904, 19.032], [2.967, 3.122, 18.259], [4.974, 7.183, 20.765], [0.796, 8.778, 17.79], [4.975, 1.932, 20.76], [10.224, 1.89, 22.719], [1.477, 9.907, 20.959], [3.227, 0.522, 21.245], [1.474, 7.185, 20.77], [2.962, 8.938, 15.744], [8.542, 6.25, 18.503], [8.479, 8.435, 22.351], [3.484, 4.711, 17.028], [3.226, 9.584, 22.772], [1.474, 1.934, 20.762], [4.976, 3.183, 22.346], [10.229, 9.582, 22.775], [10.225, 7.14, 22.728], [1.616, 7.083, 18.527], [10.227, 5.773, 21.254], [1.451, 1.751, 18.604], [1.476, 3.185, 22.348], [6.729, 0.52, 21.244], [3.226, 5.773, 21.253], [7.899, 8.701, 16.402], [2.268, 3.883, 15.543], [0.204, 3.495, 14.168], [6.546, 0.899, 19.044], [6.613, 4.665, 16.482], [5.001, 7.268, 18.616], [4.87, 2.121, 18.706], [6.727, 4.331, 22.774], [7.815, 6.517, 16.618], [9.947, 1.159, 15.696], [1.99, 0.768, 16.848], [5.007, 6.208, 16.935], [10.227, 4.33, 22.776], [1.122, 5.413, 14.616], [3.225, 4.331, 22.776], [8.679, 3.968, 13.685], [2.904, 6.475, 14.594], [5.462, 3.798, 17.935], [4.813, 5.604, 13.803], [0.858, 9.676, 15.644], [8.166, 6.414, 14.905], [5.719, 9.005, 17.625], [3.557, 7.832, 14.874], [6.518, 1.1, 14.468], [7.07, 5.256, 14.46], [4.857, 4.168, 15.483], [1.852, 0.765, 14.044], [6.313, 0.098, 17.706], [8.775, 8.397, 18.217], [4.919, 7.898, 14.169], [10.036, 9.415, 18.441], [7.45, 7.787, 14.527], [9.638, 5.86, 14.628]]}, "structure_after_r2SCAN": {"cell_angstrom": [10.5, 10.5, 28.0], "elements": "O Si O O O O Si O O O Si O O Si O O Si Si Si O O Si O O O Si Si O Si O O O Si O O Si Si O O Si O Si O Si O O O O Si Si O O Si O O Si O O Si O O O O O O O Si O O O Si O O O Hf O O O O O Hf O O Hf O O Hf O O O Hf O O O Hf O O O Hf O Hf O O O O O O O O O O O Hf O O Hf Hf Hf O O Hf O O Hf Hf Hf Hf Hf Hf Hf O O O Hf Hf Hf O O O O O O Hf O Y O O Y Y Be O Be Y O O O Be O O Be O O", "tags": "010010001011001101110100101100110100100110001000000100100001011101101111112212221112112212212112212111222112122222112122222121222111111121111212111111111111111111", "positions_angstrom": [[7.891, 5.193, 6.363], [8.555, 1.872, 11.285], [6.822, 0.282, 8.092], [1.609, 0.13, 8.043], [2.321, 1.396, 10.034], [0.536, 1.276, 5.921], [8.693, 3.921, 7.027], [8.406, 7.182, 8.064], [3.513, 9.803, 12.005], [0.491, 7.145, 7.956], [8.749, 4.875, 10.076], [7.79, 1.734, 9.896], [2.058, 3.404, 5.413], [9.74, 7.282, 9.003], [9.837, 6.095, 10.109], [6.864, 8.576, 9.892], [4.563, 2.6, 8.301], [3.136, 9.707, 10.409], [2.477, 5.159, 11.46], [7.366, 5.697, 10.339], [5.439, 8.671, 7.796], [10.375, 10.168, 10.337], [3.94, 5.146, 5.274], [1.858, 6.798, 5.683], [2.531, 5.942, 10.038], [4.308, 0.776, 5.973], [6.448, 7.074, 10.448], [1.406, 9.791, 10.676], [6.03, 9.64, 8.946], [7.02, 7.79, 5.89], [8.011, 2.727, 15.461], [3.603, 1.939, 12.23], [7.302, 1.797, 8.359], [9.728, 8.785, 9.722], [4.41, 7.724, 5.528], [0.564, 7.515, 6.36], [6.595, 8.227, 13.4], [9.622, 7.086, 5.732], [4.414, 2.258, 5.224], [3.049, 2.597, 10.886], [7.79, 2.061, 12.687], [1.221, 1.483, 8.845], [6.127, 2.892, 8.399], [3.434, 6.524, 6.01], [3.967, 4.824, 11.976], [3.928, 3.719, 7.347], [5.436, 10.142, 5.615], [4.317, 1.161, 7.564], [8.194, 6.815, 6.484], [3.628, 3.622, 5.758], [8.135, 2.38, 7.075], [1.515, 5.769, 12.588], [0.884, 2.815, 6.342], [3.536, 6.479, 7.62], [10.264, 1.031, 9.317], [1.424, 10.497, 6.421], [8.848, 4.271, 8.587], [2.868, 0.084, 5.685], [5.616, 8.594, 6.179], [9.042, 3.612, 11.146], [0.703, 9.109, 6.102], [6.396, 7.272, 12.056], [1.868, 3.672, 11.053], [4.704, 10.216, 9.802], [10.112, 3.799, 6.254], [4.178, 2.954, 9.816], [3.554, 6.854, 9.199], [1.507, 2.741, 7.858], [5.058, 6.648, 9.781], [9.51, 0.519, 11.495], [3.455, 0.544, 13.073], [3.073, 8.36, 9.52], [4.556, 0.576, 14.204], [8.706, 4.047, 17.497], [10.678, 0.341, 20.903], [8.93, 9.724, 20.616], [10.648, 0.304, 18.606], [7.178, 9.402, 22.428], [8.929, 7.001, 20.424], [8.925, 1.751, 20.417], [9.19, 1.96, 16.956], [7.946, 0.103, 16.36], [0.641, 2.658, 17.156], [5.427, 8.255, 22.005], [3.734, 8.263, 18.208], [6.847, 9.786, 13.352], [1.926, 8.257, 22.009], [1.926, 4.478, 20.619], [7.09, 5.973, 18.818], [5.427, 9.726, 20.614], [8.926, 3.002, 22.003], [5.472, 0.785, 16.712], [8.928, 4.476, 20.617], [2.085, 5.805, 16.622], [4.042, 9.806, 16.952], [3.678, 1.71, 22.372], [3.682, 6.961, 22.381], [10.836, 5.879, 18.799], [7.177, 5.59, 20.908], [3.706, 0.475, 18.755], [1.458, 2.09, 15.137], [9.944, 8.557, 15.262], [5.425, 4.477, 20.617], [7.174, 6.962, 22.376], [7.176, 1.71, 22.37], [3.77, 5.756, 18.701], [3.396, 2.937, 17.972], [5.423, 7.002, 20.421], [1.17, 8.626, 17.525], [5.425, 1.751, 20.417], [10.673, 1.709, 22.376], [1.926, 9.726, 20.616], [3.676, 0.341, 20.902], [1.924, 7.004, 20.426], [3.234, 8.718, 15.478], [8.973, 6.168, 18.216], [8.928, 8.254, 22.007], [3.885, 4.529, 16.739], [3.676, 9.403, 22.429], [1.923, 1.754, 20.419], [5.426, 3.002, 22.002], [10.679, 9.401, 22.432], [10.674, 6.959, 22.385], [2.027, 6.955, 18.224], [10.676, 5.592, 20.91], [1.887, 1.578, 18.29], [1.925, 3.004, 22.005], [7.179, 0.339, 20.901], [3.676, 5.592, 20.909], [8.271, 8.575, 16.088], [2.648, 3.677, 15.335], [0.587, 3.382, 13.938], [7.006, 0.758, 18.715], [7.023, 4.534, 16.305], [5.419, 7.111, 18.281], [5.294, 1.95, 18.386], [7.176, 4.15, 22.43], [8.158, 6.423, 16.364], [10.268, 1.03, 15.508], [2.399, 0.61, 16.547], [5.4, 6.031, 16.62], [10.676, 4.149, 22.433], [1.453, 5.25, 14.532], [3.675, 4.15, 22.432], [9.007, 3.772, 13.631], [3.346, 6.17, 14.483], [5.851, 3.666, 17.714], [5.189, 5.396, 13.603], [1.198, 9.533, 15.352], [8.509, 6.264, 14.697], [6.134, 8.864, 17.302], [3.9, 7.561, 14.751], [6.608, 1.079, 14.488], [7.426, 5.116, 14.267], [5.283, 3.89, 15.242], [1.982, 0.594, 13.81], [6.745, -0.067, 17.41], [9.154, 8.29, 17.926], [5.3, 7.694, 14.197], [10.411, 9.271, 18.14], [7.867, 7.637, 14.217], [9.96, 5.646, 14.558]]}, "run_times": ["melt and quench of 2 cells with the learned potential PET-MAD, 64 runs (162 atoms): 2,547 to 5,842 s each on 4 vCPUs (AMD EPYC, Intel Xeon).", "r²SCAN relaxation, 128 runs (162 atoms): 96 to 943 s each on 16 vCPUs (AMD EPYC, Intel Xeon).", "HSE06 single point, 4 runs (162 atoms): 410 to 901 s each on 16 vCPUs (AMD EPYC, Intel Xeon)."]}